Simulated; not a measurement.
{"formula": "Tl2SiF6", "space_group": "Fm-3m", "property": "spin–orbit splittings at the band edges", "method": {"name": "r²SCAN with spin–orbit coupling", "program": "dft", "known_error": "In our tests on 11 semiconductors with no atom heavier than tellurium, r²SCAN's split-off energies were typically 5% under the measured ones (in Carrier and Wei, arXiv:cond-mat/0403409), while its gaps are usually too narrow, and its spin splittings have had only one test against measurement (Sakano et al., arXiv:1205.3005)."}, "notes": ["The bands, and so the gap, were made self-consistent with spin–orbit coupling, with no atom moved.", "The crystal has an inversion, which with time reversal keeps every level twofold, so no band's spins are split.", "The remaining notes are on the crystal's structure and ground state.", "Without spin–orbit coupling, the gap in r²SCAN of a halide of Tl or Pb is typically about 10% too narrow.", "With spin–orbit coupling a gap in r²SCAN is usually too narrow, so it needn't be nearer the real one than the gap without."], "values": {"r²SCAN_gap_without_the_coupling_eV": 5.37, "r²SCAN_gap_with_the_coupling_eV": 5.12, "valence_top_at": "X", "conduction_bottom_at": "X", "valence_spin_splitting_meV": 0, "valence_spin_splitting_coefficient_α_eV_Å": 0, "conduction_spin_splitting_meV": 0, "conduction_spin_splitting_coefficient_α_eV_Å": 0}, "structure": {"cell": {"a": 8.442}, "sites": [["Tl", "8c", 0.25, 0.25, 0.25], ["Si", "4a", 0, 0, 0], ["F", "24e", 0.2013, 0, 0]], "relaxed_in": "r²SCAN", "starting_structure": "a calculated one from the Materials Project"}, "ground_state": {"method": "r²SCAN", "program": "dft", "energy_above_hull_meV_per_atom": 0, "magnetic_order": "none"}, "notes_on_the_results": {"notes": ["Without the coupling, neither edge is a threefold level that lies clear of the other bands, so no split-off energy is given."]}, "run_times": {"this_property": ["r²SCAN+SOC single point with band energies (9 atoms, 4×4×4 k-mesh, with a search for the band edges over many further k-points): 6 s on 16 vCPUs (AMD EPYC)."]}}